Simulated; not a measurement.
{"series": "Wet etching by H₂O₂, as an oxidant, with 3 further water molecules: AlCl₂(H₂O) bound to an element of group V", "what_changes": "the group that leaves", "about": "These values are gathered from the members' own records, and the series may have further members that aren't given here. A pair of members is compared in the methods that have both. The methods disagree on it if two put it in opposite orders, each by more than any stated margin, and it's otherwise too close to tell if one is within that margin. Signs are counted likewise. A percentage is null where the mean size is within the margin. Agreement between methods doesn't show that they're right.", "quantities": [{"quantity": "the free-energy barrier at 25 °C, in kJ/mol, as the largest rise from the separate reactants, their complex or an intermediate", "methods_and_checks": ["Each cluster is a free molecule, whose name gives the bond that breaks after a dash, or as atoms 1 and 2 of its SMILES, and one step's rate isn't a film's etch rate. The functionals' values are def2-TZVPD single points by PySCF 2.15.1, in SMD water unless another continuum is named, on B3LYP-D4's structures, which a learned potential proposed, and with B3LYP-D4's vibrations. Any CCSD(T) is Psi4 1.11's DLPNO, with MP2's correction to the basis limit and ωB97M-V's solvation. The separate reactants are the cluster alone, and the etchant with its waters, each at 1 mol/L but for water, which is pure. Every method's barrier is along the path whose top is the lowest found by ωB97M-V, though it may start from a minimum beside that path, and every method's highest free energy is on that same path, which needn't be the lowest by the other methods. These calculations missed their check against measurements. ωB97M-V's barriers are 13 kJ/mol (17%) off on average for molecules in water, and order 49 of 53 clearly different pairs rightly, but its differences are about as far off as the measured ones are large. Against films' etch rates it's 27 kJ/mol (30%) off for Si, Ge and their compounds, and 44 (54%) too low for metals' oxides. It orders only 24 of 35 clear pairs of films rightly, and wrongly makes nitride faster than silica in dilute HF, and Ge slower than Si in H₂O₂.", "A metal starts with at most four neighbours here, fewer than it has in many solids, and so may react far more easily than its film. Its levels include its uptake of water, which is taken to be fast, so they aren't like for like with a nonmetal's. It can take up only the case's own few waters, which it shares with any second metal, so it may still have too few.", "In our oxidations by peroxides, ωB97M-V is on average 14 kJ/mol (about 12% of the barrier) above CCSD(T) at 100 highest saddles whose O–O is over 1.7 Å, by up to 49, but on average level with it at 292 shorter ones. So a barrier with a long O–O is probably too high, and its choice between two mechanisms with unlike O–O lengths is unreliable.", "The products' complex is the lowest oxidised form that was found, which may lie further steps beyond the last saddle."], "members": [{"member": "AlCl₂(H₂O)–NH₂", "note": "Oxidation in several steps. The cluster's form has NH₃(Al) and OH(Al) in place of the named form's NH₂(Al) and OH₂(Al), since none was found that is clearly lower by ωB97M-V. Its record lists a doubt.", "ωB97M-V": 164.7, "PBE0-D3(BJ)": 148.2, "r²SCAN-D4": 116.7, "LC-ωPBE-D3(BJ)": 187.4, "CCSD(T)": 164.5, "ωB97M-V in C-PCM": 170.3}, {"member": "AlCl₂(H₂O)–PH₂", "note": "Oxidation in several steps.", "ωB97M-V": 83.3, "PBE0-D3(BJ)": 69.2, "r²SCAN-D4": 35.0, "LC-ωPBE-D3(BJ)": 107.0, "CCSD(T)": 65.5, "ωB97M-V in C-PCM": 81.7}, {"member": "AlCl₂(H₂O)–AsH₂", "note": "Oxidation in several steps. Its record lists a doubt.", "ωB97M-V": 86.2, "PBE0-D3(BJ)": 70.4, "LC-ωPBE-D3(BJ)": 108.7}, {"member": "AlCl₂(H₂O)–SbH₂", "note": "Oxidation in several steps.", "ωB97M-V": 44.1, "PBE0-D3(BJ)": 35.5, "r²SCAN-D4": 18.0, "LC-ωPBE-D3(BJ)": 58.4, "ωB97M-V in C-PCM": 34.1}]}, {"quantity": "the path's highest free energy above the separate reactants at 25 °C, in kJ/mol", "methods_and_checks": ["Each cluster is a free molecule, whose name gives the bond that breaks after a dash, or as atoms 1 and 2 of its SMILES, and one step's rate isn't a film's etch rate. The functionals' values are def2-TZVPD single points by PySCF 2.15.1, in SMD water unless another continuum is named, on B3LYP-D4's structures, which a learned potential proposed, and with B3LYP-D4's vibrations. Any CCSD(T) is Psi4 1.11's DLPNO, with MP2's correction to the basis limit and ωB97M-V's solvation. The separate reactants are the cluster alone, and the etchant with its waters, each at 1 mol/L but for water, which is pure. Every method's barrier is along the path whose top is the lowest found by ωB97M-V, though it may start from a minimum beside that path, and every method's highest free energy is on that same path, which needn't be the lowest by the other methods. These calculations missed their check against measurements. ωB97M-V's barriers are 13 kJ/mol (17%) off on average for molecules in water, and order 49 of 53 clearly different pairs rightly, but its differences are about as far off as the measured ones are large. Against films' etch rates it's 27 kJ/mol (30%) off for Si, Ge and their compounds, and 44 (54%) too low for metals' oxides. It orders only 24 of 35 clear pairs of films rightly, and wrongly makes nitride faster than silica in dilute HF, and Ge slower than Si in H₂O₂.", "A metal starts with at most four neighbours here, fewer than it has in many solids, and so may react far more easily than its film. Its levels include its uptake of water, which is taken to be fast, so they aren't like for like with a nonmetal's. It can take up only the case's own few waters, which it shares with any second metal, so it may still have too few.", "In our oxidations by peroxides, ωB97M-V is on average 14 kJ/mol (about 12% of the barrier) above CCSD(T) at 100 highest saddles whose O–O is over 1.7 Å, by up to 49, but on average level with it at 292 shorter ones. So a barrier with a long O–O is probably too high, and its choice between two mechanisms with unlike O–O lengths is unreliable.", "The products' complex is the lowest oxidised form that was found, which may lie further steps beyond the last saddle."], "members": [{"member": "AlCl₂(H₂O)–NH₂", "ωB97M-V": 159.4, "PBE0-D3(BJ)": 148.2, "r²SCAN-D4": 109.9, "LC-ωPBE-D3(BJ)": 187.4, "CCSD(T)": 164.5, "ωB97M-V in C-PCM": 153.3}, {"member": "AlCl₂(H₂O)–PH₂", "ωB97M-V": 32.0, "PBE0-D3(BJ)": 26.8, "r²SCAN-D4": 9.4, "LC-ωPBE-D3(BJ)": 43.4, "CCSD(T)": 44.0, "ωB97M-V in C-PCM": 19.2}, {"member": "AlCl₂(H₂O)–AsH₂", "ωB97M-V": 43.2, "PBE0-D3(BJ)": 28.0, "LC-ωPBE-D3(BJ)": 55.1}, {"member": "AlCl₂(H₂O)–SbH₂", "ωB97M-V": 44.1, "PBE0-D3(BJ)": 29.5, "r²SCAN-D4": 12.9, "LC-ωPBE-D3(BJ)": 58.1, "ωB97M-V in C-PCM": 33.3}]}, {"quantity": "the free energy of the whole reaction with the neutral reagent, between separate molecules with no explicit water at 25 °C, in kJ/mol", "methods_and_checks": ["Each cluster is a free molecule, whose name gives the bond that breaks after a dash, or as atoms 1 and 2 of its SMILES, and one step's rate isn't a film's etch rate. The functionals' values are def2-TZVPD single points by PySCF 2.15.1, in SMD water unless another continuum is named, on B3LYP-D4's structures, which a learned potential proposed, and with B3LYP-D4's vibrations. Any CCSD(T) is Psi4 1.11's DLPNO, with MP2's correction to the basis limit and ωB97M-V's solvation. The separate reactants are the cluster alone, and the etchant with its waters, each at 1 mol/L but for water, which is pure.", "Against eight measured equilibria, ωB97M-V's net reactions are 28 kJ/mol (109%) too favourable for the four in which HF replaces a borate's OH, and 6 (47%) off on average for the rest."], "members": [{"member": "AlCl₂(H₂O)–NH₂", "note": "The form of [NH2][Al](<-[OH2])([Cl])[Cl] that is used has NH₃(Al) and OH(Al) in place of the named form's NH₂(Al) and OH₂(Al), since none was found that is clearly lower by ωB97M-V. The form of N[O][Al](<-[OH2])([Cl])[Cl] that is used has NH₃(O) and OH(Al) in place of the named form's NH₂(O) and OH₂(Al), since none was found that is clearly lower by ωB97M-V.", "ωB97M-V": -92.9, "PBE0-D3(BJ)": -93.2, "r²SCAN-D4": -90.4, "LC-ωPBE-D3(BJ)": -95.6, "CCSD(T)": -93.9, "ωB97M-V in C-PCM": -97.3}, {"member": "AlCl₂(H₂O)–PH₂", "ωB97M-V": -407.2, "PBE0-D3(BJ)": -387.7, "r²SCAN-D4": -397.9, "LC-ωPBE-D3(BJ)": -400.5, "CCSD(T)": -414.7, "ωB97M-V in C-PCM": -408.8}, {"member": "AlCl₂(H₂O)–AsH₂", "note": "The form of [OH2]->[Al]([Cl])([Cl])[O][AsH2] that is used has OH(Al) and OH(Al)(As) in place of the named form's O(Al)(As) and OH₂(Al), since none was found that is clearly lower by ωB97M-V.", "ωB97M-V": -397.5, "PBE0-D3(BJ)": -374.9, "r²SCAN-D4": -384.5, "LC-ωPBE-D3(BJ)": -389.0, "CCSD(T)": -402.1, "ωB97M-V in C-PCM": -381.1}, {"member": "AlCl₂(H₂O)–SbH₂", "note": "The form of [OH2]->[Al]([Cl])([Cl])[O][SbH2] that is used has OH(Al) and OH(Al)(Sb) in place of the named form's O(Al)(Sb) and OH₂(Al), since none was found that is clearly lower by ωB97M-V.", "ωB97M-V": -440.8, "PBE0-D3(BJ)": -417.5, "r²SCAN-D4": -433.8, "LC-ωPBE-D3(BJ)": -434.1, "CCSD(T)": -447.5, "ωB97M-V in C-PCM": -422.6}], "agreement": {"margin": 4.0, "all methods": {"on_each_member's_sign": {"agree": 4, "disagree": 0}, "on_each_pair's_order": {"agree": 6, "disagree": 0}}, "PBE0-D3(BJ) against ωB97M-V": {"on_each_member's_sign": {"agree": 4, "disagree": 0}, "on_each_pair's_order": {"agree": 6, "disagree": 0}, "mean_difference": 16.3, "mean_absolute_difference_as_percent_of_the_mean_size": 4.9, "mean_absolute_difference_in_changes_between_members_as_percent_of_their_mean_size": 7.0}, "r²SCAN-D4 against ωB97M-V": {"on_each_member's_sign": {"agree": 4, "disagree": 0}, "on_each_pair's_order": {"agree": 6, "disagree": 0}, "mean_difference": 7.95, "mean_absolute_difference_as_percent_of_the_mean_size": 2.4, "mean_absolute_difference_in_changes_between_members_as_percent_of_their_mean_size": 3.2}, "LC-ωPBE-D3(BJ) against ωB97M-V": {"on_each_member's_sign": {"agree": 4, "disagree": 0}, "on_each_pair's_order": {"agree": 6, "disagree": 0}, "mean_difference": 4.8, "mean_absolute_difference_as_percent_of_the_mean_size": 1.8, "mean_absolute_difference_in_changes_between_members_as_percent_of_their_mean_size": 3.2}, "CCSD(T) against ωB97M-V": {"on_each_member's_sign": {"agree": 4, "disagree": 0}, "on_each_pair's_order": {"agree": 6, "disagree": 0}, "mean_difference": -4.95, "mean_absolute_difference_as_percent_of_the_mean_size": 1.5, "mean_absolute_difference_in_changes_between_members_as_percent_of_their_mean_size": 2.1}, "ωB97M-V in C-PCM against ωB97M-V": {"on_each_member's_sign": {"agree": 4, "disagree": 0}, "on_each_pair's_order": {"agree": 6, "disagree": 0}, "mean_difference": 7.15, "mean_absolute_difference_as_percent_of_the_mean_size": 3.0, "mean_absolute_difference_in_changes_between_members_as_percent_of_their_mean_size": 8.1}}}]}